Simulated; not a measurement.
{"formula": "TiMn3", "space_group": "Cm", "property": "altermagnetism and spin splitting", "method": {"name": "r²SCAN", "program": "dft", "known_error": "Its classing of a given order agreed with a second analysis for all 137 antiferromagnets in our tests, so it is as sure as the calculated order and structure."}, "notes": ["The remaining notes are on the crystal's structure and ground state.", "r²SCAN can give a metal moments that are too large, or that the real one lacks, and can choose the wrong order.", "r²SCAN's large moments on Mn made several metals' volumes over 5% too large in our tests."], "structure": {"cell": {"a": 8.509, "b": 5.061, "c": 7.875, "beta": 90.4}, "sites": [["Ti", "2a", 0, 0, 0], ["Ti", "2a", 0.0056, 0, 0.6419], ["Ti", "2a", 0.312, 0, 0.1484], ["Mn", "2a", 0.3215, 0, 0.5068], ["Mn", "2a", 0.4822, 0, 0.8191], ["Mn", "2a", 0.6525, 0, 0.073], ["Mn", "2a", 0.6599, 0, 0.5732], ["Mn", "2a", 0.8332, 0, 0.3187], ["Mn", "4b", 0.0738, 0.2416, 0.3255], ["Mn", "4b", 0.2448, 0.2448, 0.8269]], "relaxed_in": "r²SCAN", "starting_structure": "a calculated one, made by putting other elements into a structure from the Materials Project or the Crystallography Open Database and relaxing it with the learned potential PET-OMat"}, "values": {"is_altermagnet": false, "largest_spin_moment_within_a_sphere_μB": 3.74}, "ground_state": {"method": "r²SCAN", "program": "dft", "energy_above_hull_meV_per_atom": 4, "magnetic_order": "antiferromagnetic"}, "notes_on_the_results": {"notes": ["In the calculated order, spins are opposed in all of the Mn2–Mn7 pairs at 2.37 Å and in all of the Mn5–Mn6 pairs at 2.39 Å. An element's sites are numbered as they come in the structure. The real crystal's pattern can be another.", "It isn't an altermagnet, since a translation takes one spin's atoms to the other's, which makes the two spins' bands the same at every k-point. None of the orders that were searched is one.", "The remaining notes are on the crystal's structure and ground state.", "The crystal's relaxation began in space group P3m1 with 12 atoms in the primitive cell, and didn't keep that symmetry."]}}